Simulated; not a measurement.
{"formula": "BeZnSn2As4", "space_group": "I-42m", "property": "surface energy and band edges", "of": {"face": "(1 0 1)", "terminations": ["Sn, with As at 0.62 Å beneath it as cut", "As, with Zn at 0.81 Å beneath it as cut"]}, "method": {"name": "r²SCAN on a slab", "program": "dft"}, "notes": ["The cut breaks 5.4 Sn–As (2.62 Å), 2.7 Be–As (2.28 Å) and 2.7 Zn–As (2.47 Å) bonds per nm², for the two new faces together.", "The slab's two sides differ, so its energy and stress are their means, and any pair of numbers is in the order of the terminations.", "The slab is bare and stoichiometric. A learned potential (PET-OMat) chose its cut.", "The values leave out spin–orbit coupling.", "The remaining notes are on the crystal's structure and ground state.", "With spin–orbit coupling a gap in r²SCAN is usually too narrow, so it needn't be nearer the real one than the gap without."], "caution": "Some of these results are doubtful; see the notes after them.", "values": {"mean_surface_energy_J_per_m2": null, "ionisation_energy_eV": null, "electron_affinity_eV": null}, "structure": {"cell": {"a": 5.781, "c": 11.359}, "sites": [["Be", "2a", 0, 0, 0], ["Zn", "2b", 0, 0, 0.5], ["Sn", "4d", 0, 0.5, 0.25], ["As", "8i", 0.2364, 0.2364, 0.1066]], "relaxed_in": "r²SCAN", "starting_structure": "a calculated one from the Alexandria database", "slab": {"atoms": 32, "thickness_A": 20.6, "surface_cell": {"a": 5.78, "b": 7.0, "gamma": 114.4}}}, "ground_state": {"method": "r²SCAN", "program": "dft", "energy_above_hull_meV_per_atom": 4, "magnetic_order": "none"}, "notes_on_the_results": {"notes": ["As cut, the slab has an electric field inside, from a polar cut or from charge that passes between its sides, and it wasn't relaxed. Another termination of this face needn't have one. Such a field tilts a slab's levels, and makes its energy depend on its thickness. So its figures are unreliable, and none is given as a value.", "The remaining notes are on the crystal's structure and ground state.", "In r²SCAN, a gap as narrow as this crystal's is often half the real one, or less."], "on_the_method": {"known_error": "None applies, since it gives no value."}}, "run_times": {"this_property": ["The learned potential PET-OMat, first guess at the structure, which DFT may not use (8 atoms): 10 s on 4 vCPUs (Intel Xeon).", "The learned potential PET-OMat, screening and relaxations of candidate slabs, 4 runs (at most 128 atoms): from 54 s (1 face) to 4.4 min (13 faces) on 16 vCPUs, summing to 7.8 min.", "r²SCAN single point, 34 runs: from 14 s (16 atoms, 135 k-points) to 5.8 min (128 atoms, 21 k-points, cell with vacuum) on 16 vCPUs (AMD EPYC), summing to 53 min.", "r²SCAN single point, 10 runs: from 17 s (8 atoms, 175 k-points) to 2.4 min (8 atoms, 1,040 k-points) on 4 vCPUs (AMD EPYC), summing to 7.7 min.", "r²SCAN relaxation in a fixed cell, 12 runs (cell with vacuum): from 32 s (24 atoms, 16 k-points, 6 steps) to 4.9 min (80 atoms, 18 k-points, 7 steps) on 16 vCPUs (AMD EPYC), summing to 22 min.", "r²SCAN single point with band energies, 3 runs (64 atoms, cell with vacuum): from 1.9 min (16 k-points, bands at 16 k-points) to 2.7 min (15 k-points, bands at 17 k-points) on 16 vCPUs (AMD EPYC), summing to 6.9 min.", "r²SCAN single point with band energies, 2 runs (8 atoms, bands at 1 k-point): 7 s (75 k-points) and 9 s (5×5×5 k-mesh) on 4 vCPUs (AMD EPYC).", "HSE06 single point with band energies (8 atoms, 75 k-points, bands at 2 k-points): 17 s on 16 vCPUs (AMD EPYC).", "HSE06 single point, 5 runs (cell with vacuum): from 75 s (24 atoms, 9 k-points) to 5.0 min (48 atoms, 6 k-points) on 16 vCPUs (AMD EPYC), summing to 15 min.", "Together these used 28 vCPU-hours.", "These runs were for 8 cuts of its faces together."]}}